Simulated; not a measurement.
{"formula": "HgZn3Se4", "space_group": "Pmn2_1", "property": "Seebeck coefficient against doping and temperature", "of": {"carriers": "electrons"}, "method": {"name": "Boltzmann equation at a constant relaxation time, on r²SCAN's bands with spin–orbit coupling and without rVV10", "program": "The DFT code and BoltzTraP2 26.3.1", "known_error": "In our only tests with gaps over 1 eV in r²SCAN, on three oxides and TiCoSb, whose gaps reach 2.2 eV, it fell short of all 14 measured coefficients, typically by a third. Our checks add no k-points between the lines that a note describes, so a value can occasionally be off by several times what they show, above all where many bands cross near an edge, as in a supercell."}, "notes": ["Each mass is that of one parabolic band with as many electrons and the same conductivity or Seebeck coefficient.", "The values without an axis are for grains of all orientations side by side.", "While one sign of carrier conducts, the coefficient depends on how the relaxation time changes with energy, and not on its length. The second set of values has scattering in proportion to the density of states, which in doped crystals missed measurements by more, nearly always falling short, and sometimes had the wrong sign.", "The highest power factor is sought among the dopings of 10¹⁷ to 10²¹ per cm³ that give the coefficient the carriers' own sign, and leave the Fermi level within 0.5 eV of the gap.", "Doping only moves the Fermi level in the static crystal's bands, which is crude at 10²¹ per cm³. Phonon drag and polarons are left out, and whether the crystal can be so doped or so heated isn't calculated.", "The remaining notes are on the crystal's structure and ground state.", "Without spin–orbit coupling, a narrow gap in r²SCAN+rVV10 of a compound of Sb, Te, Hg or Tl can be too wide as well as too narrow."], "values": {"net_doping_per_cm3": [1e+18, 1e+19, 1e+20, 1e+21], "seebeck_coefficient_microvolt_per_K": {"300 K": [-208, -69, null, null], "600 K": [-298, -128, null, null], "900 K": [-355, -174, null, null]}, "seebeck_coefficient_with_scattering_by_density_of_states_microvolt_per_K": {"300 K": [-160, -35, null, null], "600 K": [-240, -76, null, null], "900 K": [-291, -112, null, null]}, "seebeck_coefficient_by_axis_microvolt_per_K": {"a": {"300 K": [null, -69, null, null], "600 K": [-297, -128, null, null], "900 K": [-355, -174, null, null]}, "b": {"300 K": [-207, -69, null, null], "600 K": [-297, -127, null, null], "900 K": [-353, -172, null, null]}, "c": {"300 K": [-208, -70, null, null], "600 K": [-298, -129, null, null], "900 K": [-356, -175, null, null]}}, "conductivity_over_relaxation_time_1e18_per_ohm_m_s": {"300 K": [0.25, 2.2, null, null], "600 K": [0.23, 2.1, null, null], "900 K": [0.21, 1.9, null, null]}, "conductivity_over_relaxation_time_by_axis_1e18_per_ohm_m_s": {"a": {"300 K": [null, 2.2, null, null], "600 K": [0.23, 2.1, null, null], "900 K": [0.21, 1.9, null, null]}, "b": {"300 K": [0.23, 2.0, null, null], "600 K": [0.21, 1.9, null, null], "900 K": [0.19, 1.8, null, null]}, "c": {"300 K": [0.28, 2.4, null, null], "600 K": [0.25, 2.3, null, null], "900 K": [0.23, 2.1, null, null]}}, "undoped_seebeck_coefficient_microvolt_per_K": {"600 K": -710, "900 K": -475}, "undoped_seebeck_coefficient_with_scattering_by_density_of_states_microvolt_per_K": {"600 K": -897, "900 K": -594}, "undoped_seebeck_coefficient_by_axis_microvolt_per_K": {"a": {"600 K": -651, "900 K": -447}, "b": {"600 K": -697, "900 K": -460}, "c": {"600 K": -777, "900 K": -513}}, "undoped_conductivity_over_relaxation_time_1e18_per_ohm_m_s": {"600 K": 0.00011, "900 K": 0.0063}, "undoped_conductivity_over_relaxation_time_by_axis_1e18_per_ohm_m_s": {"a": {"600 K": 0.00011, "900 K": 0.0064}, "b": {"600 K": 9.8e-05, "900 K": 0.0058}, "c": {"600 K": 0.00011, "900 K": 0.0067}}, "undoped_carriers_of_each_sign_per_cm3": {"600 K": 400000000000000.0, "900 K": 2.6e+16}, "fermi_level_above_the_conduction_band_bottom_eV": {"300 K": [0.01, 0.15, null, null], "600 K": [-0.04, 0.13, null, null], "900 K": [-0.12, 0.09, null, null]}, "conductivity_mass_in_electron_masses": {"300 K": [0.11, 0.13, null, null], "600 K": [0.12, 0.14, null, null], "900 K": [0.13, 0.15, null, null]}, "seebeck_mass_in_electron_masses": {"300 K": [0.1, 0.11, null, null], "600 K": [0.11, 0.11, null, null], "900 K": [0.11, 0.12, null, null]}, "highest_power_factor_over_relaxation_time_1e10_W_per_m_K2_s": {"300 K": 1.2, "600 K": 3.4, "900 K": 6.1}, "doping_at_that_power_factor_per_cm3": {"300 K": 3e+18, "600 K": 9e+18, "900 K": 2e+19}, "seebeck_coefficient_at_that_power_factor_microvolt_per_K": {"300 K": -132, "600 K": -137, "900 K": -134}, "gap_of_these_bands_eV": 1.06}, "structure": {"cell": {"a": 8.127, "b": 7.031, "c": 6.69}, "sites": [["Hg", "2a", 0, 0.1651, 0], ["Zn", "2a", 0, 0.8261, 0.4948], ["Zn", "4b", 0.2495, 0.3357, 0.4927], ["Se", "2a", 0, 0.161, 0.3953], ["Se", "2a", 0, 0.8109, 0.86], ["Se", "4b", 0.2364, 0.6579, 0.3583]], "relaxed_in": "r²SCAN+rVV10", "starting_structure": "a calculated one from the Alexandria database"}, "ground_state": {"method": "r²SCAN+rVV10", "program": "dft", "energy_above_hull_meV_per_atom": 15, "magnetic_order": "none"}, "notes_on_the_results": {"notes": ["The bands have a gap of 1.06 eV, against a gap of 1.16 eV without spin–orbit coupling.", "Within 0.3 eV of their bottom, the conduction bands have minima at Γ (one valley).", "The sums count the calculated bands' states within 1.2 eV of the band edges, with BoltzTraP2's limit on the Fermi function's argument (fd._FD_XMAX) set to 60. For the second set, our script finds the mean squared velocity at each energy in bins of 0.005 meV, on up to eight randomly shifted k-meshes.", "BoltzTraP2 interpolated the bands from 420 k-points that symmetry leaves distinct, and misses further points near the edges by about 1 meV. The crystal's lattice planes lie up to 8.1 Å apart, so each k-point near a band edge was put on a line of 12 across the zone, at right angles to those planes. As a check, the sums were repeated with lines of half as many, and with a Fourier series that is smoother from one line to the next, each time with other random shifts. That changes the given tables of Seebeck coefficients and conductivities by 5% or less, with a coefficient's size taken as at least 86 μV/K and at most 500. Any that it changes by over 5%, or doesn't give, is null, as is an axis's coefficient wherever its conductivity is. So is any mass or power factor that rests on one, or itself changes by over 10%, or whose best doping isn't settled.", "The undoped values hang on the gap, and the coefficient above all on the assumption that electrons and holes have the same relaxation time. At 600 and 900 K they hold only for a perfect crystal, since a real one's defects can outnumber so few carriers. At 300 K so few carriers cross the gap that they aren't given.", "A Seebeck coefficient is also null where the Fermi level would lie over 0.5 eV beyond the gap, which wasn't calculated."]}, "run_times": {"this_property": ["r²SCAN single point, 2 runs (16 atoms): 26 s (36 k-points) and 62 s (96 k-points) on 4 vCPUs (Intel Xeon).", "r²SCAN single point with band energies (16 atoms, 36 k-points, bands at 72 k-points): 19 s on 16 vCPUs (AMD EPYC).", "r²SCAN single point with band energies (16 atoms, 36 k-points, bands at 5 k-points): 12 s on 4 vCPUs (AMD EPYC 9R45).", "r²SCAN+SOC single point with band energies, 4 runs (16 atoms, 36 k-points): from 40 s (bands at 25 k-points) to 98 s (bands at 52 k-points) on 16 vCPUs (AMD EPYC), summing to 3.9 min.", "r²SCAN+SOC single point with band energies, 2 runs (16 atoms, 36 k-points, bands at 157 k-points): 2.3 to 9.0 min each on 16 vCPUs (Intel Xeon).", "BoltzTraP2, band interpolation and Boltzmann transport, 3 runs (16 atoms, 16 bands): from 15 s (420 irreducible k-points) to 21 s (321 irreducible k-points) on 4 vCPUs (Intel Xeon), summing to 57 s.", "BoltzTraP2, band interpolation and search for valleys (16 atoms, 16 bands, 112 irreducible k-points): 6 s on 4 vCPUs (AMD EPYC).", "Together these used 4.3 vCPU-hours."]}}